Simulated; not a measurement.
{"formula": "CaAcAgTe3", "space_group": "P2_1/m", "property": "point defect", "of": {"defect": "Sr on Ag's site"}, "method": {"name": "r²SCAN+rVV10 supercell at one k-point, searched from several starting structures in PBEsol, corrected for its size, and set against HSE06's band edges", "program": "VASP 6.6.1, with our DFT code for the band edges and the permittivity, and pydefect 0.10.1 for the correction", "known_error": "Twenty donors' levels were 0.15 eV from measured ones on average, but the seven deeper than 0.1 eV were 0.4 off and the worst 1.4; formation energies were 0.5 eV off for Schottky and Frenkel pairs, nearly all in halides, and a like calculation of neutral oxygen vacancies was 0.8 eV off."}, "notes": ["Charges from +1 to −1 were calculated, in a supercell of 48 atoms whose images lie 11.8 Å apart. There, at one mean-value k-point, away from Γ, VASP relaxed eleven defect structures with PBEsol, and then, with r²SCAN+rVV10, the best at each charge that the defect held. A relaxation stops, often at its first step in the second functional, once it is predicted to gain under 4 meV more in the first or 8 meV in the second, and that gain is counted. One that runs out of steps may have up to 50 meV left. The size correction (after Kumagai and Oba) uses a static permittivity of 12.0 to 15.8 by axis.", "Only the nearest neighbours are listed, so longer bonds may be left out.", "The remaining notes are on the crystal's structure and ground state.", "r²SCAN+rVV10 puts Cu's and Ag's filled d levels too high, so such a compound's gap is typically 0.6 to 1.1 eV too narrow, and can close.", "With spin–orbit coupling a gap in r²SCAN+rVV10 is usually too narrow, so it needn't be nearer the real one than the gap without."], "structure": {"cell": {"a": 9.079, "b": 4.47, "c": 9.881, "beta": 103.24}, "sites": [["Ag", "2e", 0.0786, 0.25, 0.0779], ["Ca", "2e", 0.6677, 0.25, 0.6609], ["Ac", "2e", 0.1873, 0.25, 0.7414], ["Te", "2e", 0.093, 0.25, 0.3696], ["Te", "2e", 0.5739, 0.25, 0.3353], ["Te", "2e", 0.7505, 0.25, 0.9899]], "relaxed_in": "r²SCAN+rVV10", "starting_structure": "a calculated one from the Alexandria database"}, "values": {"host_band_gap_eV": 1.48, "stable_charges": [1, 0], "transition_levels": [{"charges": "+1/0", "above_valence_band_eV": 1.45, "below_conduction_band_eV": 0.03, "kind": "shallow donor"}], "formation_energy_with_fermi_level_at_valence_band_top_eV": {"+1": 1.57, "0": 3.02, "-1": 4.56}, "formation_energy_with_fermi_level_in_mid_gap_eV": 2.31, "growth_for_these_energies": {"favours_the_defect": "most", "chemical_potentials_from_elements_at_0_K_eV": {"Sr": -3.56, "Ag": 0.0}, "in_equilibrium_with": ["the phases into which the crystal would decompose, in its place", "elemental Ag", "solid AcTe₂ (structure by analogy)", "solid Ac₂Te₃ (structure by analogy)", "solid SrTe from the Materials Project"]}}, "ground_state": {"method": "r²SCAN+rVV10", "program": "our DFT code", "energy_above_hull_meV_per_atom": 21, "magnetic_order": "none"}, "notes_on_the_results": {"notes": ["Aligned by the mean electrostatic potential, HSE06's valence-band top lies 0.26 eV below r²SCAN+rVV10's, and its conduction-band bottom 0.08 eV above r²SCAN+rVV10's, whose gap is 1.13 eV with the supercell's settings. These values leave out spin–orbit coupling, which narrows the ground state's gap by 0.21 eV. Unless it is said below, a deep level stays put while those edges move, so its depth changes by that edge's shift.", "The level (+1/0) is shallow: no deeper state of its electron was found by a search that began in PBEsol, and a hydrogen-like model with a calculated band mass of 0.4 free-electron masses binds it by roughly 0.028 eV. No negative state was found to be stable in the gap (though the crossing (+1/−1) lies only 0.01 eV inside the conduction band).", "At a charge of +1, it has 4 Te at 3.00 to 3.23 Å, 2 Ag at 3.34 Å and 2 Ca at 3.62 Å, where Ag had 4 Te at 2.86 to 2.91 Å, 2 Ag at 2.90 Å and 2 Ca at 3.77 Å, and lies 0.7 Å off the site.", "At a charge of −1 it or the atoms near it can rearrange, but the best such structure that was found misses being stable by 0.06 eV where it comes nearest: it has 3 Ag at 3.08 to 3.41 Å, 4 Te at 3.14 to 3.25 Å, 1 Ca at 3.64 Å and 2 Ac at 3.77 to 4.04 Å, where Ag had 4 Te at 2.86 to 2.91 Å, 2 Ag at 2.90 Å, 2 Ac at 3.68 to 4.00 Å and 1 Ca at 3.77 Å, and lies 0.6 Å off the site, and one Te atom has moved 1.1 Å away from the defect's site.", "These energies put the crystal 21 meV per atom above its competing phases of other formulas, which is within the functional's error, so it is taken as level with them, which narrows the chemical potentials' range or fixes them.", "At a charge of −1 the extra electrons spread widely from each of the search's usual starting structures that settled in PBEsol, whose conduction band lies too low. So four distorted starting structures were relaxed again at a k-point where that band lies 0.47 eV higher. The lowest structure that kept those electrons localised was relaxed in r²SCAN+rVV10 at the usual k-point, and kept them there too."]}, "run_times": {"this_property": ["Our DFT code, r²SCAN single point, 2 runs (12 atoms): 26 s (30 k-points) and 66 s (100 k-points) on 4 vCPUs (Intel Xeon).", "Our DFT code, r²SCAN single point with band energies (12 atoms, 30 k-points, bands at 68 k-points): 12 s on 16 vCPUs (AMD EPYC).", "Our DFT code, r²SCAN single point with band energies, 3 runs (12 atoms): from 30 s (30 k-points, bands at 20 k-points) to 34 s (48 k-points, bands at 4 k-points) on 4 vCPUs (Intel Xeon), summing to 98 s.", "Our DFT code, HSE06 single point with band energies (12 atoms, 30 k-points, bands at 3 k-points): 2.8 min on 32 vCPUs (Intel Xeon).", "Our DFT code, r²SCAN DFPT Γ-point phonons, permittivity and Born charges with their ground state (12 atoms, 72 k-points, 192-point k-mesh for the field's response in a reduced basis): 14 min on 16 vCPUs (AMD EPYC).", "pydefect, finite-size charge corrections, 11 runs: 2 to 4 s each on 4 vCPUs, summing to 27 s.", "Its runs, timed or not, include those on the perfect crystal, and any on an element, but not those behind its hull of competing phases."]}}